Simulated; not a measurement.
{"material": "amorphous Sc₀.₈Al₀.₂O₁.₅ on Si", "family": "amorphous insulators on silicon, germanium and other cubic channels", "design": {"channel": "Si", "host": "Sc", "guest": "Al", "share": 0.2, "nitrogen": 0}, "what": "one periodic stack of amorphous Sc₀.₈Al₀.₂O₁.₅ and Si(001), with two interfaces", "formula": "Al10Sc40O91Si88", "method": "A stack is periodic, with two abrupt interfaces on Si(001), and has no native oxide, interlayer, hydrogen or fixed charge. The insulator has just enough extra anions to take the electrons of the faces' cut bonds. The insulator was melted and quenched between the faces by the learned potential PET-MAD, with every mass set to 25 u, under restraints that keep the channel whole, its back bonds free of anions, the anions apart and the film unpolarised. Then r²SCAN relaxed it for up to about eight steps at one k-point, with the channel's inner planes held, and lined up the two sides by the potentials at their atoms. The insulator's edges are medians over 6 cells of the glass alone, which PET-MAD quenched and r²SCAN relaxed. They are from PBE0 with 1/ε∞ of exact exchange, in one snapshot of PET-MAD's zero-point and 300 K vibrations. The channel's edges are HSE06's at r²SCAN's lattice, with the valence edge raised as spin–orbit coupling raises r²SCAN's. The code is our DFT code, but for the channel's lattice and spin–orbit shift and the glass's ε∞, which are VASP's.", "check_against_measurements": {"summary": "This method failed its check, against internal photoemission from one group on 12 channels and photoemission from seven groups on silicon. Between channels, a change in the insulator's conduction edge over the channel's valence edge was 0.68 eV off (root mean square), where 0.5 was allowed and predicting no change gives 0.70. A change of insulator was 0.69 eV off for electrons, against 0.64, and 0.87 for holes, against 0.92. Without silica, both were about twice as far off as predicting no change. Against internal photoemission, the conduction edges of insulators other than silica lay 0.5 eV too low on silicon, on average, and 0.5 eV too high on germanium. Barriers for holes were 0.7 eV too high on average, and Al₂O₃'s and HfO₂'s on silicon 0.9 to 2.3 eV too high. Nine of the alloy channels weren't compared, SiGe among them. The channel's gap, which the barrier for electrons subtracts, is unchecked, as are the density, the permittivity and the bonds.", "properties": {}}, "caveats": ["The potential feels no long-range field, and it sets where the ions near the interface end up, and so the interface's dipole. Melting eight pairs again in r²SCAN moved their mean barriers by up to 0.7 eV, and the standard errors leave that out.", "A stack has a gap if r²SCAN gives it over 0.3 eV at its one k-point. The others are averaged in, and the mean is unsound if they are the majority.", "By our own rule, a cell is partly crystallised if its cations' strongest Bragg peak is over half a perfect crystal's. Glassy ones have 0.15 to 0.4 of it, and some lie between.", "The hybrid's gaps of these glasses can miss those of real films by about 2 eV either way. Silica's is 9.9 eV against a measured 8.9 (Afanas'ev and Stesmans, 2000)."], "against_photoemission": "This very pair wasn't compared. In the check's Sc₂O₃ on Si, the insulator's conduction edge over the channel's valence edge is 0.33 eV below one group's measured value, and the barrier for holes is 0.51 eV above what follows from that group's gap of the insulator. This design may miss by another amount.", "this_stack": {"electron_barrier_ev": 1.407, "hole_barrier_ev": 3.513, "r2scan_gap_at_one_k_point_ev": 1.131}, "mean_of_all_stacks": {"electron_barrier_ev": 1.473, "hole_barrier_ev": 3.447, "percent_with_a_gap": 100.0}, "partly_crystallised": false, "strongest_bragg_peak_of_the_cations": 0.212, "mean_atom_of_the_channel_faces": {"bonds_to_insulator_anions": 2.0, "bonds_to_insulator_cations": 0.0, "bonds_along_the_face": 0.0, "share_with_under_four_bonds": 0.0}, "largest_force_left_ev_angstrom": 0.07, "quench_ps": 13.8, "structure_from_learned_potential": {"lattice_angstrom": [[10.88, 0.0, 0.0], [0.0, 10.88, 0.0], [0.0, 0.0, 31.65]], "sites_fractional": [["Si", 0.02, 0.0108, 0.4299], ["Si", 0.2279, 0.2293, 0.4332], ["Si", 0.0394, 0.5181, 0.4317], ["Si", 0.2381, 0.7345, 0.4334], ["Si", 0.527, 0.0231, 0.4373], ["Si", 0.7356, 0.2245, 0.4279], ["Si", 0.5253, 0.5328, 0.4309], ["Si", 0.7417, 0.7306, 0.433], ["Si", 0.1319, 0.3727, 0.387], ["Si", 0.3796, 0.1238, 0.3921], ["Si", 0.1302, 0.8713, 0.388], ["Si", 0.3801, 0.6324, 0.3876], ["Si", 0.6248, 0.3758, 0.3897], ["Si", 0.8765, 0.1175, 0.3859], ["Si", 0.6288, 0.8761, 0.3913], ["Si", 0.8816, 0.6197, 0.3904], ["Si", 0.0, 0.2508, 0.3444], ["Si", 0.2541, 0.0013, 0.3458], ["Si", 0.9997, 0.7494, 0.3452], ["Si", 0.2558, 0.5018, 0.3446], ["Si", 0.4977, 0.2519, 0.346], ["Si", 0.7493, 0.9952, 0.3441], ["Si", 0.5032, 0.7567, 0.3448], ["Si", 0.7527, 0.4985, 0.3456], ["Si", 0.125, 0.125, 0.3008], ["Si", 0.375, 0.375, 0.3008], ["Si", 0.125, 0.625, 0.3008], ["Si", 0.375, 0.875, 0.3008], ["Si", 0.625, 0.125, 0.3008], ["Si", 0.875, 0.375, 0.3008], ["Si", 0.625, 0.625, 0.3008], ["Si", 0.875, 0.875, 0.3008], ["Si", 0.0, 0.0, 0.2578], ["Si", 0.25, 0.25, 0.2578], ["Si", 0.0, 0.5, 0.2578], ["Si", 0.25, 0.75, 0.2578], ["Si", 0.5, 0.0, 0.2578], ["Si", 0.75, 0.25, 0.2578], ["Si", 0.5, 0.5, 0.2578], ["Si", 0.75, 0.75, 0.2578], ["Si", 0.125, 0.375, 0.2148], ["Si", 0.375, 0.125, 0.2148], ["Si", 0.125, 0.875, 0.2148], ["Si", 0.375, 0.625, 0.2148], ["Si", 0.625, 0.375, 0.2148], ["Si", 0.875, 0.125, 0.2148], ["Si", 0.625, 0.875, 0.2148], ["Si", 0.875, 0.625, 0.2148], ["Si", 0.0, 0.25, 0.1719], ["Si", 0.25, 0.0, 0.1719], ["Si", 0.0, 0.75, 0.1719], ["Si", 0.25, 0.5, 0.1719], ["Si", 0.5, 0.25, 0.1719], ["Si", 0.75, 0.0, 0.1719], ["Si", 0.5, 0.75, 0.1719], ["Si", 0.75, 0.5, 0.1719], ["Si", 0.125, 0.125, 0.1289], ["Si", 0.375, 0.375, 0.1289], ["Si", 0.125, 0.625, 0.1289], ["Si", 0.375, 0.875, 0.1289], ["Si", 0.625, 0.125, 0.1289], ["Si", 0.875, 0.375, 0.1289], ["Si", 0.625, 0.625, 0.1289], ["Si", 0.875, 0.875, 0.1289], ["Si", 0.0004, 0.0011, 0.0832], ["Si", 0.2494, 0.2504, 0.0851], ["Si", 0.9996, 0.5009, 0.0885], ["Si", 0.2517, 0.7502, 0.0838], ["Si", 0.4981, 0.002, 0.0875], ["Si", 0.7551, 0.248, 0.0864], ["Si", 0.4981, 0.5042, 0.0844], ["Si", 0.7468, 0.7535, 0.0858], ["Si", 0.1215, 0.3804, 0.0445], ["Si", 0.3813, 0.1281, 0.0433], ["Si", 0.1261, 0.8755, 0.0396], ["Si", 0.3805, 0.6312, 0.0377], ["Si", 0.6333, 0.3792, 0.046], ["Si", 0.8757, 0.1279, 0.039], ["Si", 0.6193, 0.8802, 0.0437], ["Si", 0.8813, 0.6302, 0.0468], ["Si", 0.9713, 0.2909, 0.9997], ["Si", 0.27, 0.9917, 1.0], ["Si", 0.0206, 0.7215, 0.9996], ["Si", 0.2299, 0.5169, 0.0008], ["Si", 0.5346, 0.2353, 0.0036], ["Si", 0.7262, 0.0163, 0.9997], ["Si", 0.4825, 0.788, 0.9939], ["Si", 0.7687, 0.4987, 0.0047], ["O", 0.473, 0.9772, 0.4818], ["Sc", 0.3636, 0.2021, 0.6861], ["Sc", 0.7199, 0.5201, 0.5651], ["Sc", 0.7132, 0.8137, 0.6734], ["O", 0.3736, 0.372, 0.6521], ["O", 0.3672, 0.5938, 0.6218], ["O", 0.3744, 0.1714, 0.8181], ["O", 0.458, 0.0015, 0.8819], ["Sc", 0.4137, 0.538, 0.6835], ["Sc", 0.6288, 0.8202, 0.5681], ["O", 0.1365, 0.6267, 0.4442], ["O", 0.4924, 0.7331, 0.5337], ["O", 0.2634, 0.6993, 0.7699], ["O", 0.0229, 0.4514, 0.4784], ["O", 0.9506, 0.7493, 0.9555], ["Al", 0.7133, 0.1217, 0.7955], ["O", 0.9255, 0.3426, 0.84], ["O", 0.3639, 0.4691, 0.7413], ["O", 0.2757, 0.4375, 0.9601], ["O", 0.7095, 0.2509, 0.6806], ["O", 0.7828, 0.6879, 0.5622], ["O", 0.4974, 0.3142, 0.9634], ["O", 0.0275, 0.2226, 0.6304], ["O", 0.0132, 0.5364, 0.8917], ["Sc", 0.9011, 0.8466, 0.5232], ["O", 0.2395, 0.0078, 0.548], ["Sc", 0.1077, 0.1033, 0.6736], ["O", 0.7614, 0.0725, 0.7414], ["O", 0.5379, 0.771, 0.9468], ["Al", 0.6616, 0.5252, 0.9152], ["O", 0.0586, 0.8224, 0.7173], ["O", 0.6397, 0.1986, 0.8424], ["Sc", 0.0449, 0.7317, 0.8944], ["O", 0.2472, 0.0398, 0.7146], ["Sc", 0.4243, 0.3997, 0.5897], ["O", 0.5845, 0.4856, 0.7022], ["Al", 0.4109, 0.4031, 0.93], ["O", 0.2212, 0.0711, 0.9607], ["O", 0.8366, 0.41, 0.5402], ["O", 0.7655, 0.9376, 0.9593], ["O", 0.4915, 0.0989, 0.6547], ["O", 0.5207, 0.2421, 0.5879], ["O", 0.5042, 0.5092, 0.9049], ["O", 0.8195, 0.2766, 0.4654], ["O", 0.2491, 0.2797, 0.4807], ["O", 0.4037, 0.7462, 0.8518], ["Sc", 0.9344, 0.3806, 0.9036], ["Sc", 0.2001, 0.6233, 0.591], ["O", 0.724, 0.001, 0.6523], ["O", 0.9884, 0.9686, 0.4788], ["O", 0.7181, 0.5787, 0.9641], ["Sc", 0.7714, 0.7782, 0.9303], ["O", 0.1213, 0.226, 0.875], ["O", 0.1288, 0.6218, 0.9859], ["O", 0.8907, 0.3782, 0.716], ["O", 0.0984, 0.0086, 0.7985], ["Al", 0.0329, 0.8087, 0.6627], ["Sc", 0.7653, 0.4741, 0.6835], ["Sc", 0.6521, 0.1742, 0.6261], ["O", 0.8639, 0.0819, 0.8133], ["O", 0.8673, 0.8176, 0.7752], ["O", 0.5906, 0.8814, 0.7184], ["O", 0.5445, 0.499, 0.5567], ["Sc", 0.1994, 0.2261, 0.931], ["Sc", 0.4126, 0.7801, 0.6266], ["O", 0.4744, 0.9369, 0.5807], ["Sc", 0.925, 0.6572, 0.6046], ["Sc", 0.2559, 0.0841, 0.7767], ["Al", 0.4448, 0.5818, 0.522], ["Sc", 0.6041, 0.063, 0.7056], ["Al", 0.505, 0.1005, 0.842], ["O", 0.6856, 0.6526, 0.881], ["O", 0.8709, 0.5811, 0.8009], ["O", 0.2829, 0.7892, 0.4779], ["Al", 0.1331, 0.8998, 0.5805], ["O", 0.0057, 0.9906, 0.5598], ["O", 0.7531, 0.4056, 0.8963], ["O", 0.5715, 0.4543, 0.8114], ["O", 0.0258, 0.2705, 0.952], ["O", 0.2331, 0.4812, 0.8231], ["O", 0.298, 0.533, 0.5423], ["Al", 0.8177, 0.2262, 0.7228], ["O", 0.4545, 0.5042, 0.4744], ["O", 0.8819, 0.8131, 0.6396], ["O", 0.1228, 0.1191, 0.4463], ["O", 0.6282, 0.126, 0.9883], ["O", 0.8188, 0.4853, 0.6206], ["O", 0.6368, 0.6272, 0.4454], ["Al", 0.2459, 0.5402, 0.771], ["Sc", 0.2661, 0.3072, 0.8395], ["Sc", 0.7238, 0.3609, 0.832], ["O", 0.6193, 0.7263, 0.8036], ["O", 0.8126, 0.6484, 0.7009], ["O", 0.6012, 0.7552, 0.6283], ["Sc", 0.3759, 0.8804, 0.5225], ["O", 0.0927, 0.4533, 0.5886], ["O", 0.3623, 0.7467, 0.6869], ["Sc", 0.1846, 0.318, 0.6267], ["O", 0.9762, 0.15, 0.7232], ["O", 0.2591, 0.1392, 0.6346], ["O", 0.5864, 0.0144, 0.8005], ["O", 0.3387, 0.2997, 0.8968], ["Sc", 0.7941, 0.7297, 0.8269], ["O", 0.0892, 0.9411, 0.6364], ["O", 0.1818, 0.2832, 0.6932], ["O", 0.4855, 0.2032, 0.7337], ["O", 0.6337, 0.1274, 0.4467], ["O", 0.1454, 0.2523, 0.7879], ["O", 0.7236, 0.281, 0.7709], ["O", 0.2063, 0.8278, 0.8915], ["Sc", 0.5253, 0.8585, 0.7775], ["Sc", 0.3879, 0.1068, 0.5911], ["Sc", 0.063, 0.3339, 0.7352], ["O", 0.0807, 0.6668, 0.642], ["Sc", 0.5406, 0.3748, 0.7532], ["O", 0.771, 0.9308, 0.5586], ["Sc", 0.2559, 0.8363, 0.7269], ["O", 0.8675, 0.3962, 0.9851], ["O", 0.0242, 0.2587, 0.531], ["O", 0.2634, 0.7994, 0.5882], ["Sc", 0.0976, 0.091, 0.5157], ["Sc", 0.9372, 0.9824, 0.7639], ["O", 0.0375, 0.7549, 0.5636], ["O", 0.808, 0.1798, 0.5937], ["Sc", 0.9385, 0.6667, 0.7473], ["O", 0.3402, 0.9146, 0.7814], ["Al", 0.9174, 0.3457, 0.4989], ["Sc", 0.2385, 0.7978, 0.8265], ["Sc", 0.185, 0.3879, 0.5267], ["Sc", 0.0343, 0.5218, 0.8266], ["Sc", 0.9252, 0.3227, 0.5905], ["Sc", 0.3927, 0.8562, 0.9057], ["O", 0.3658, 0.8844, 0.9803], ["O", 0.8758, 0.8018, 0.8797], ["O", 0.0863, 0.5158, 0.7568], ["O", 0.8058, 0.7814, 0.4752], ["Sc", 0.0174, 0.1739, 0.8268], ["O", 0.0795, 0.7011, 0.8319], ["Sc", 0.5294, 0.615, 0.8444], ["Sc", 0.8661, 0.0074, 0.6051], ["O", 0.2821, 0.2922, 0.5708]]}, "structure_after_r2scan": {"lattice_angstrom": [[10.88, 0.0, 0.0], [0.0, 10.88, 0.0], [0.0, 0.0, 31.65]], "sites_fractional": [["Si", 0.0144, 0.0095, 0.4276], ["Si", 0.2226, 0.2267, 0.4318], ["Si", 0.0334, 0.5146, 0.4301], ["Si", 0.2318, 0.731, 0.4313], ["Si", 0.5217, 0.0193, 0.4348], ["Si", 0.7294, 0.2211, 0.4257], ["Si", 0.5196, 0.5303, 0.4291], ["Si", 0.7358, 0.7275, 0.4307], ["Si", 0.128, 0.3704, 0.3862], ["Si", 0.3754, 0.1226, 0.3914], ["Si", 0.1259, 0.8697, 0.387], ["Si", 0.3763, 0.6309, 0.3865], ["Si", 0.6204, 0.3741, 0.3889], ["Si", 0.8721, 0.1165, 0.3846], ["Si", 0.6246, 0.8739, 0.3902], ["Si", 0.8777, 0.6178, 0.3895], ["Si", 0.9979, 0.2486, 0.3436], ["Si", 0.2515, 0.9999, 0.3452], ["Si", 0.9972, 0.7469, 0.3445], ["Si", 0.2532, 0.4998, 0.344], ["Si", 0.4956, 0.2497, 0.3453], ["Si", 0.7463, 0.9928, 0.3432], ["Si", 0.5009, 0.7544, 0.3439], ["Si", 0.7498, 0.4965, 0.3451], ["Si", 0.125, 0.125, 0.3008], ["Si", 0.375, 0.375, 0.3008], ["Si", 0.125, 0.625, 0.3008], ["Si", 0.375, 0.875, 0.3008], ["Si", 0.625, 0.125, 0.3008], ["Si", 0.875, 0.375, 0.3008], ["Si", 0.625, 0.625, 0.3008], ["Si", 0.875, 0.875, 0.3008], ["Si", 0.0, 0.0, 0.2578], ["Si", 0.25, 0.25, 0.2578], ["Si", 0.0, 0.5, 0.2578], ["Si", 0.25, 0.75, 0.2578], ["Si", 0.5, 0.0, 0.2578], ["Si", 0.75, 0.25, 0.2578], ["Si", 0.5, 0.5, 0.2578], ["Si", 0.75, 0.75, 0.2578], ["Si", 0.125, 0.375, 0.2148], ["Si", 0.375, 0.125, 0.2148], ["Si", 0.125, 0.875, 0.2148], ["Si", 0.375, 0.625, 0.2148], ["Si", 0.625, 0.375, 0.2148], ["Si", 0.875, 0.125, 0.2148], ["Si", 0.625, 0.875, 0.2148], ["Si", 0.875, 0.625, 0.2148], ["Si", 0.0, 0.25, 0.1719], ["Si", 0.25, 0.0, 0.1719], ["Si", 0.0, 0.75, 0.1719], ["Si", 0.25, 0.5, 0.1719], ["Si", 0.5, 0.25, 0.1719], ["Si", 0.75, 0.0, 0.1719], ["Si", 0.5, 0.75, 0.1719], ["Si", 0.75, 0.5, 0.1719], ["Si", 0.125, 0.125, 0.1289], ["Si", 0.375, 0.375, 0.1289], ["Si", 0.125, 0.625, 0.1289], ["Si", 0.375, 0.875, 0.1289], ["Si", 0.625, 0.125, 0.1289], ["Si", 0.875, 0.375, 0.1289], ["Si", 0.625, 0.625, 0.1289], ["Si", 0.875, 0.875, 0.1289], ["Si", 0.9997, 0.0018, 0.0831], ["Si", 0.2495, 0.2497, 0.0847], ["Si", 0.9995, 0.5, 0.0881], ["Si", 0.2509, 0.7505, 0.0836], ["Si", 0.498, 0.002, 0.0869], ["Si", 0.7543, 0.2487, 0.0859], ["Si", 0.4979, 0.504, 0.0841], ["Si", 0.7461, 0.7539, 0.0855], ["Si", 0.1208, 0.3793, 0.0434], ["Si", 0.381, 0.1281, 0.042], ["Si", 0.1246, 0.8755, 0.0392], ["Si", 0.3786, 0.6303, 0.037], ["Si", 0.631, 0.3782, 0.0449], ["Si", 0.8738, 0.1275, 0.038], ["Si", 0.6196, 0.8803, 0.0424], ["Si", 0.8794, 0.6287, 0.0464], ["Si", 0.9705, 0.2893, 0.9988], ["Si", 0.27, 0.9891, 0.9994], ["Si", 0.0182, 0.7212, 0.9996], ["Si", 0.2258, 0.5183, 0.9999], ["Si", 0.5331, 0.2352, 0.0017], ["Si", 0.7236, 0.0178, 0.998], ["Si", 0.4818, 0.7868, 0.9934], ["Si", 0.7681, 0.4966, 0.004], ["O", 0.4671, 0.9715, 0.4794], ["Sc", 0.3474, 0.1933, 0.6851], ["Sc", 0.7026, 0.5065, 0.564], ["Sc", 0.6974, 0.8034, 0.6736], ["O", 0.3551, 0.3625, 0.6509], ["O", 0.352, 0.5834, 0.62], ["O", 0.3622, 0.1633, 0.8153], ["O", 0.4444, 0.9941, 0.8794], ["Sc", 0.3967, 0.5278, 0.6823], ["Sc", 0.6168, 0.8102, 0.5677], ["O", 0.131, 0.6226, 0.442], ["O", 0.478, 0.725, 0.5334], ["O", 0.2509, 0.6872, 0.7689], ["O", 0.0135, 0.4489, 0.4771], ["O", 0.9448, 0.7486, 0.9555], ["Al", 0.6992, 0.1152, 0.7944], ["O", 0.9161, 0.3322, 0.8432], ["O", 0.3489, 0.4576, 0.7403], ["O", 0.2696, 0.4406, 0.9583], ["O", 0.6934, 0.2386, 0.6794], ["O", 0.762, 0.6746, 0.5619], ["O", 0.4924, 0.3144, 0.9615], ["O", 0.0132, 0.2119, 0.6285], ["O", 0.9971, 0.5318, 0.892], ["Sc", 0.892, 0.847, 0.5203], ["O", 0.2275, 0.9984, 0.5465], ["Sc", 0.0921, 0.0936, 0.6725], ["O", 0.7464, 0.0631, 0.7403], ["O", 0.5371, 0.7681, 0.9457], ["Al", 0.6498, 0.5256, 0.9152], ["O", 0.0475, 0.8063, 0.715], ["O", 0.6253, 0.1923, 0.8408], ["Sc", 0.0364, 0.7242, 0.8953], ["O", 0.2313, 0.0317, 0.7136], ["Sc", 0.4086, 0.3878, 0.5886], ["O", 0.5679, 0.4739, 0.7003], ["Al", 0.4025, 0.4021, 0.9289], ["O", 0.2186, 0.0653, 0.9594], ["O", 0.8262, 0.405, 0.5387], ["O", 0.7623, 0.9405, 0.9567], ["O", 0.4746, 0.0873, 0.6542], ["O", 0.5053, 0.2311, 0.5878], ["O", 0.493, 0.511, 0.9036], ["O", 0.8119, 0.2729, 0.4637], ["O", 0.2416, 0.2749, 0.4801], ["O", 0.3994, 0.7424, 0.8483], ["Sc", 0.9147, 0.3802, 0.9071], ["Sc", 0.1854, 0.6152, 0.5894], ["O", 0.7086, 0.9892, 0.6516], ["O", 0.9808, 0.9673, 0.4766], ["O", 0.7153, 0.5755, 0.963], ["Sc", 0.7649, 0.7771, 0.9311], ["O", 0.1238, 0.2018, 0.8735], ["O", 0.1256, 0.6229, 0.9836], ["O", 0.8761, 0.3678, 0.7138], ["O", 0.082, 0.9992, 0.7976], ["Al", 0.0171, 0.797, 0.6608], ["Sc", 0.7498, 0.4645, 0.6823], ["Sc", 0.6375, 0.1597, 0.6255], ["O", 0.8489, 0.075, 0.8125], ["O", 0.8591, 0.8072, 0.7741], ["O", 0.5735, 0.8711, 0.7186], ["O", 0.5268, 0.4884, 0.5553], ["Sc", 0.1944, 0.2199, 0.9303], ["Sc", 0.3982, 0.7685, 0.6253], ["O", 0.4619, 0.9282, 0.5798], ["Sc", 0.9076, 0.6482, 0.6019], ["Sc", 0.239, 0.0732, 0.776], ["Al", 0.4298, 0.5747, 0.5206], ["Sc", 0.5868, 0.0529, 0.7058], ["Al", 0.4918, 0.0941, 0.8403], ["O", 0.6777, 0.6488, 0.8799], ["O", 0.8603, 0.5706, 0.8007], ["O", 0.2734, 0.7847, 0.4765], ["Al", 0.1184, 0.8933, 0.5789], ["O", 0.9934, 0.9874, 0.5578], ["O", 0.7356, 0.4032, 0.8951], ["O", 0.5629, 0.4479, 0.81], ["O", 0.0214, 0.2666, 0.9501], ["O", 0.2165, 0.4697, 0.8218], ["O", 0.2821, 0.5272, 0.5399], ["Al", 0.8026, 0.2164, 0.7213], ["O", 0.4463, 0.5029, 0.4723], ["O", 0.8653, 0.8013, 0.6385], ["O", 0.117, 0.1167, 0.4443], ["O", 0.627, 0.1277, 0.9849], ["O", 0.8022, 0.4731, 0.6192], ["O", 0.6319, 0.6236, 0.4434], ["Al", 0.2304, 0.5288, 0.77], ["Sc", 0.2551, 0.2959, 0.8386], ["Sc", 0.7133, 0.3531, 0.8319], ["O", 0.6139, 0.7196, 0.8025], ["O", 0.7985, 0.6374, 0.7001], ["O", 0.5865, 0.7457, 0.6281], ["Sc", 0.3677, 0.8762, 0.5196], ["O", 0.0786, 0.4442, 0.5874], ["O", 0.3463, 0.7337, 0.6853], ["Sc", 0.1686, 0.3087, 0.6253], ["O", 0.96, 0.1395, 0.7211], ["O", 0.2434, 0.1288, 0.6335], ["O", 0.5715, 0.0086, 0.7984], ["O", 0.3304, 0.2995, 0.8953], ["Sc", 0.7875, 0.7222, 0.8271], ["O", 0.0674, 0.9326, 0.6346], ["O", 0.1647, 0.2739, 0.6918], ["O", 0.4716, 0.1961, 0.7319], ["O", 0.6282, 0.1235, 0.4446], ["O", 0.1272, 0.2415, 0.7873], ["O", 0.7124, 0.273, 0.7696], ["O", 0.2022, 0.8157, 0.8904], ["Sc", 0.5104, 0.8482, 0.7788], ["Sc", 0.374, 0.0953, 0.5908], ["Sc", 0.0473, 0.3231, 0.7347], ["O", 0.0635, 0.6561, 0.6393], ["Sc", 0.5264, 0.3666, 0.7524], ["O", 0.7602, 0.9199, 0.5582], ["Sc", 0.2409, 0.8233, 0.7259], ["O", 0.8662, 0.3951, 0.9822], ["O", 0.0118, 0.2532, 0.5292], ["O", 0.2462, 0.7924, 0.589], ["Sc", 0.0883, 0.087, 0.5141], ["Sc", 0.9213, 0.9756, 0.764], ["O", 0.0202, 0.7507, 0.5614], ["O", 0.7934, 0.169, 0.5929], ["Sc", 0.9261, 0.6545, 0.7464], ["O", 0.3237, 0.9045, 0.78], ["Al", 0.9077, 0.3426, 0.4973], ["Sc", 0.2289, 0.7865, 0.8263], ["Sc", 0.1711, 0.3814, 0.525], ["Sc", 0.0216, 0.512, 0.828], ["Sc", 0.9095, 0.3125, 0.5889], ["Sc", 0.3867, 0.8483, 0.905], ["O", 0.3647, 0.8818, 0.9786], ["O", 0.869, 0.7957, 0.8794], ["O", 0.0719, 0.5056, 0.755], ["O", 0.7963, 0.7791, 0.4736], ["Sc", 0.0052, 0.1624, 0.8288], ["O", 0.0697, 0.6906, 0.8324], ["Sc", 0.5231, 0.6089, 0.8434], ["Sc", 0.8548, 0.9972, 0.6044], ["O", 0.2664, 0.283, 0.5694]]}, "definitions": "The barrier for holes is the channel's valence edge less the insulator's, and that for electrons is the insulator's conduction edge less the channel's. By our own rule, the glass's valence edge passes over one filled level for every 20 anions, which in oxides usually puts it 0.2 to 0.7 eV under the highest, and with nitrogen can put it further. Its conduction edge passes over up to as many empty levels that are spread over fewer than ten atoms.", "run_times": ["r²SCAN and HSE06 on the channel's crystal in our DFT code (8 atoms): 26 s on 16 vCPUs (Intel Xeon).", "melt, quench and vibrations of the glass with PET-MAD, 6 runs (110 atoms): 2,242 to 2,596 s each on 4 vCPUs (AMD EPYC).", "r²SCAN relaxation of the glass in our DFT code, 6 runs (110 atoms): 73 to 520 s each on 16 vCPUs (AMD EPYC, Intel Xeon).", "levels of the glass in our DFT code, once with HSE06 and twice with dielectric-dependent PBE0, 6 runs (110 atoms): 226 to 497 s each on 16 vCPUs (AMD EPYC, Intel Xeon).", "melt and quench of the insulator on the channel with PET-MAD, 10 runs (229 atoms): 603 to 1,257 s each on 16 vCPUs (AMD EPYC, Intel Xeon).", "r²SCAN relaxation of the stack in our DFT code, 10 runs (229 atoms): 97 to 356 s each on 16 vCPUs (AMD EPYC, Intel Xeon)."]}